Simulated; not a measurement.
{"material": "HfIr₃ on Ge(111)", "family": "metallic compounds on silicon and germanium", "design": {"semiconductor": "Ge", "face": "(111)", "contact": "HfIr3"}, "name": "HfIr₃ on Ge(111)", "semiconductor": "Ge", "semiconductor_face": "(111)", "contact": "HfIr3", "contact_structure": "relaxed from COD 1522740", "contact_space_group": "Pm-3m", "spin": "none, so any magnetic order is left out", "terminating_element": null, "segregated_element": null, "method": "Periodic cells of alternating semiconductor and contact, each with two interfaces and its own orientation of the contact, which takes the strain. The learned potential PET-MAD chose each cell's endings and arrangement. Our DFT code then relaxed all but the semiconductor's middle in r²SCAN (PAW, 480 eV). A barrier joins r²SCAN's Fermi level to the bulk's HSE06 band edges through the electrostatic potential in that middle, with spin–orbit coupling in the valence edge. It and the interface energy are means of the cell's two interfaces. The interface energy is against the bulk semiconductor and the strained contact, whose strain energy is the learned potential's, at the chemical potentials given, which are in the middle of any range that is left free, and against the pure element for any added atoms. That with no reservoir has each cell at the potentials that favour it least, of those that the two crystals allow. A relaxation has settled once its forces are under 0.12 eV/Å and the next step promises under 0.03 eV, or once they are under 0.35 eV/Å and two steps have gained under 0.03 eV.", "check_against_measurements": {"summary": "This method failed its comparison with measurements on such contacts. Against published barriers of 12 compound contacts on Si and Ge, half of them sputtered nitrides and most with one reading, it was 0.30 eV off (root mean square). The difference between two contacts was 0.36 eV off, which is worse than the 0.26 eV of predicting none, and had the right sign in only 7 of 18 pairs that differ by 0.2 eV or more. Three of the nitrides, including the worst miss, had an amorphous layer at the interface, which the calculation lacks, but it fails without them too. SiGe and interface energies are unchecked. So these values are this method's, and aren't known to be a real contact's.", "properties": {}}, "known_limit": "In the comparison with measurements, six of the seven contacts on Ge whose electron barriers were calculated under 0.35 eV measure 0.49 to 0.60 eV. So a low calculated electron barrier on Ge, or a high one for holes, is probably not a real contact's.", "notes": ["every interface is clean and at 0 K; the search lets the outer 3 to 4 Å of each crystal mix, which for a reactive metal can take up most or all of the contact, as that may be only 11 Å thick", "the search is short and can miss the lowest arrangement, and the barriers have no image lowering or band bending", "the k-mesh is shifted to leave out the zone's centre, so states at a band's very edge aren't sampled; a negative barrier means that the Fermi level lies in the band, and its size is rough", "VASP supplied the band edges' small steps from the k-mesh to the true extrema, and the spin–orbit shift"], "caution": "Some of these results are doubtful; see the notes after them.", "electron_barrier_eV": 0.7, "hole_barrier_eV": -0.04, "hse06_band_gap_eV": 0.65, "interface_energy_J_per_m2": 1.01, "interface_energy_with_no_reservoir_J_per_m2": 1.08, "values_are": "means over the cells", "cells_without_a_result": 0, "barrier_standard_error_eV": 0.1, "barrier_standard_error_is": "from the 0.14 eV by which such a contact's cells usually scatter", "chemical_potentials_against_the_elements_eV": {"Ge": 0.0, "Hf": -1.7, "Ir": -0.57}, "cells": [{"contact_face": "(111)", "contact_strains_percent": [-4.8, -4.8], "area_angstrom2": 97.6, "formula": "Ge104Hf24Ir74", "electron_barrier_eV": 0.7, "hole_barrier_eV": -0.05, "interface_energy_J_per_m2": 1.01, "rough_electron_barriers_at_the_semiconductors_upper_and_lower_faces_from_the_field_in_its_middle_eV": [0.64, 0.77], "k_mesh": [4, 4, 1], "largest_force_eV_per_angstrom": 0.092, "relaxation_settled": true, "thickest_mixed_layer_angstrom": 3.6, "contact_atoms": 98, "contact_atoms_over_3.6_angstrom_from_the_semiconductors": 61, "structure_from_the_learned_potential": {"lattice_angstrom": [[-2.007, 10.427, 0.0], [-8.027, -6.951, 0.0], [-2.829, -6.263, 38.712]], "species": ["Ir", "Ir", "Ir", "Ir", "Ir", "Hf", "Ir", "Ir", "Ir", "Hf", "Ir", "Ir", "Ir", "Hf", "Ir", "Hf", "Ir", "Ir", "Ge", "Ir", "Hf", "Hf", "Ir", "Hf", "Hf", "Ir", "Ir", "Ir", "Ir", "Ge", "Ir", "Ir", "Ir", "Ge", "Ge", "Ge", "Ge", "Ge", "Ge", "Ge", "Ir", "Ir", "Ge", "Ge", "Ge", "Ir", "Ge", "Ge", "Ge", "Ge", "Ge", "Ge", "Ge", "Ge", "Ge", "Ge", "Ge", "Ge", "Ge", "Ge", "Ge", "Ge", "Ge", "Ge", "Ge", "Ge", "Ge", "Ge", "Ge", "Ge", "Ge", "Ge", "Ge", "Ge", "Ge", "Ge", "Ge", "Ge", "Ge", "Ge", "Ge", "Ge", "Ge", "Ge", "Ge", "Ge", "Ge", "Ge", "Ge", "Ge", "Ge", "Ge", "Ge", "Ge", "Ge", "Ge", "Ge", "Ge", "Ge", "Ge", "Ge", "Ge", "Ge", "Ge", "Ge", "Ge", "Ge", "Ge", "Ge", "Ge", "Ge", "Ge", "Ge", "Ge", "Ge", "Ge", "Ge", "Ge", "Ge", "Ge", "Ge", "Ge", "Ge", "Ge", "Ge", "Ge", "Ge", "Ge", "Ge", "Ge", "Ge", "Ge", "Ge", "Ge", "Ge", "Ge", "Ge", "Ge", "Hf", "Ir", "Ir", "Ir", "Ir", "Hf", "Hf", "Hf", "Ir", "Ir", "Ir", "Ir", "Ir", "Ir", "Ir", "Ir", "Ir", "Ir", "Ir", "Ir", "Ir", "Ir", "Ir", "Ir", "Ir", "Ir", "Ir", "Ir", "Hf", "Hf", "Hf", "Hf", "Ir", "Ir", "Ir", "Ir", "Hf", "Hf", "Hf", "Hf", "Ir", "Ir", "Ir", "Ir", "Ir", "Ir", "Ir", "Ir", "Ir", "Ir", "Ir", "Ir", "Hf", "Hf", "Hf", "Hf", "Ir", "Ir", "Ir", "Ir", "Ir", "Ir", "Ir", "Ir"], "cartesian_positions_angstrom": [[-2.228, 7.401, -16.642], [-1.707, 4.803, -16.587], [-2.698, -2.18, -16.587], [-4.681, -3.896, -16.545], [-3.678, 3.053, -16.457], [-8.257, 2.167, -16.438], [-6.211, 3.925, -16.45], [-5.205, -1.325, -16.486], [-7.752, -0.438, -16.488], [-3.196, 0.416, -16.425], [-5.721, 1.29, -16.424], [-1.195, 2.201, -16.414], [-0.702, -0.429, -16.393], [-7.215, -3.033, -16.316], [-6.703, -5.635, -16.324], [-4.178, 5.707, -16.098], [-1.483, 6.29, -14.438], [-4.075, -2.477, -14.349], [-4.768, 3.673, -14.3], [-6.768, 2.384, -14.188], [-6.368, -0.431, -14.182], [-7.034, 5.3, -14.161], [-1.64, 0.842, -14.13], [-3.292, 8.349, -14.185], [-2.026, 3.677, -14.124], [-9.214, 3.295, -14.028], [-7.629, -4.383, -13.973], [-4.253, 1.301, -13.999], [-4.281, 5.703, -13.028], [-5.827, -2.956, -12.662], [-8.001, -1.904, -12.519], [-8.316, 0.963, -12.516], [-3.02, -0.71, -12.338], [-2.847, 1.73, -12.037], [-7.793, 3.448, -11.986], [-0.636, -0.144, -11.943], [-5.785, 1.658, -11.939], [-2.137, 6.342, -11.925], [-8.368, -4.014, -11.443], [-4.939, 7.459, -11.35], [-6.732, 5.73, -11.265], [-2.576, 3.997, -11.236], [-5.015, 3.937, -10.92], [-7.236, -0.429, -10.751], [-4.702, -0.363, -10.669], [-7.21, -5.818, -10.458], [-5.874, -3.701, -9.056], [-4.059, 7.012, -8.842], [-2.043, 3.576, -8.814], [-5.892, 3.525, -8.567], [-0.038, 0.006, -8.532], [-7.969, -0.07, -8.45], [-4.047, -0.028, -8.374], [-7.909, -2.472, -7.882], [-7.957, 4.607, -7.808], [-2.05, 8.07, -7.846], [-2.03, 1.255, -7.802], [-4.036, -2.411, -7.783], [-3.939, 4.749, -7.768], [-6.015, 1.205, -7.72], [-8.027, -2.317, -5.325], [-2.007, 8.11, -5.325], [-6.02, 1.158, -5.325], [-8.027, 4.634, -5.325], [-2.007, 1.158, -5.325], [-4.013, 4.634, -5.325], [-4.013, -2.317, -5.325], [-6.02, -1.158, -4.506], [-8.027, 2.317, -4.506], [-4.013, 2.317, -4.506], [-6.02, 5.793, -4.506], [-8.027, -4.634, -4.506], [-2.007, 5.793, -4.506], [-2.007, -1.158, -4.506], [-6.02, -1.158, -2.048], [-8.027, 2.317, -2.048], [-4.013, 2.317, -2.048], [-6.02, 5.793, -2.048], [-8.027, -4.634, -2.048], [-2.007, 5.793, -2.048], [-2.007, -1.158, -2.048], [-4.013, 0.0, -1.229], [-6.02, 3.476, -1.229], [-2.007, 3.476, -1.229], [-4.013, 6.951, -1.229], [-6.02, -3.476, -1.229], [-8.027, 0.0, -1.229], [-2.007, 10.427, -1.229], [-4.013, 0.0, 1.229], [-6.02, 3.476, 1.229], [-2.007, 3.476, 1.229], [-4.013, 6.951, 1.229], [-6.02, -3.476, 1.229], [-8.027, 0.0, 1.229], [0.0, 0.0, 1.229], [-2.007, 1.158, 2.048], [-4.013, 4.634, 2.048], [-8.027, -2.317, 2.048], [-2.007, 8.11, 2.048], [-4.013, -2.317, 2.048], [-6.02, 1.158, 2.048], [-8.027, 4.634, 2.048], [-2.007, 1.158, 4.506], [-4.013, 4.634, 4.506], [-8.027, -2.317, 4.506], [-2.007, 8.11, 4.506], [-4.013, -2.317, 4.506], [-6.02, 1.158, 4.506], [-8.027, 4.634, 4.506], [-8.027, -4.634, 5.325], [-2.007, 5.793, 5.325], [-6.02, -1.158, 5.325], [-8.027, 2.317, 5.325], [-2.007, -1.158, 5.325], [-4.013, 2.317, 5.325], [-6.02, 5.793, 5.325], [-4.073, 2.182, 7.745], [-5.879, -1.126, 7.75], [-2.107, -1.043, 7.745], [-5.971, 5.767, 7.825], [-8.034, -4.578, 7.834], [-8.073, 2.29, 7.833], [-2.011, 5.787, 7.865], [-2.149, 3.413, 8.633], [-4.0, 7.098, 8.618], [-7.917, -0.085, 8.629], [-0.091, 0.05, 8.628], [-5.932, -3.423, 8.62], [-6.025, 3.38, 8.648], [-4.017, 0.004, 8.942], [-5.164, -3.079, 10.976], [-0.805, 0.499, 10.985], [-8.024, 4.611, 11.009], [-6.036, 2.463, 10.99], [-2.845, 2.972, 11.018], [-4.056, 7.878, 11.004], [-7.206, -0.439, 11.012], [-2.009, 5.75, 11.014], [-4.016, -0.022, 11.964], [-6.01, -1.725, 12.784], [-1.548, -0.898, 12.816], [-4.491, 2.542, 12.867], [-1.998, 1.659, 12.873], [-8.027, -3.494, 13.061], [-5.015, 5.186, 13.048], [-9.037, 1.709, 13.039], [-3.017, 6.906, 12.979], [-8.547, -0.888, 12.996], [-2.494, 4.326, 13.013], [-3.57, -2.606, 12.899], [-6.472, 0.871, 12.929], [-7.014, 3.449, 12.981], [-5.527, -4.359, 13.011], [-7.529, -6.118, 13.009], [-2.532, 0.25, 15.173], [-4.519, -1.451, 15.18], [-6.523, -3.206, 15.295], [-5.51, 3.736, 15.277], [-2.017, 9.813, 15.283], [-4.995, 1.114, 15.212], [-0.504, 1.998, 15.295], [-6.022, 6.346, 15.294], [-7.527, 1.998, 15.276], [-1.511, 7.213, 15.302], [-1.003, 4.605, 15.33], [-3.514, 5.476, 15.314], [-3.005, 2.855, 15.309], [-7.017, -0.604, 15.29], [-4.034, 8.085, 15.286], [-8.026, 4.608, 15.367], [-1.512, 3.164, 17.628], [-5.527, -0.317, 17.563], [-2.523, 8.37, 17.586], [-6.516, 4.903, 17.621], [-1.024, 0.55, 17.605], [-5.022, -2.907, 17.62], [-2.011, 5.771, 17.685], [-6.018, 2.282, 17.581], [-3.513, 1.426, 17.575], [-7.533, -2.051, 17.616], [-4.519, 6.635, 17.613], [-8.534, 3.161, 17.601], [-4.015, 4.037, 17.605], [-8.034, 0.547, 17.576], [-3.018, -1.189, 17.556], [-7.029, -4.656, 17.629], [-7.527, -6.106, 19.936], [-3.499, -2.635, 19.922], [-8.51, -0.899, 19.979], [-4.515, 2.589, 19.875], [-9.048, 1.71, 19.836], [-5.015, 5.191, 19.963], [-8.034, -3.508, 19.933], [-4.017, -0.031, 19.812], [-1.517, -0.904, 19.926], [-5.511, -4.378, 19.956], [-2.52, 4.319, 19.98], [-6.537, 0.82, 19.871], [-2.011, 1.712, 19.94], [-6.045, -1.763, 19.962], [-3.03, 6.926, 19.98], [-7.022, 3.451, 19.908]]}, "structure_relaxed_in_r2scan": {"lattice_angstrom": [[-2.007, 10.427, 0.0], [-8.027, -6.951, 0.0], [-2.822, -6.2, 38.768]], "species": ["Ir", "Ir", "Ir", "Ir", "Ir", "Hf", "Ir", "Ir", "Ir", "Hf", "Ir", "Ir", "Ir", "Hf", "Ir", "Hf", "Ir", "Ir", "Ge", "Ir", "Hf", "Hf", "Ir", "Hf", "Hf", "Ir", "Ir", "Ir", "Ir", "Ge", "Ir", "Ir", "Ir", "Ge", "Ge", "Ge", "Ge", "Ge", "Ge", "Ge", "Ir", "Ir", "Ge", "Ge", "Ge", "Ir", "Ge", "Ge", "Ge", "Ge", "Ge", "Ge", "Ge", "Ge", "Ge", "Ge", "Ge", "Ge", "Ge", "Ge", "Ge", "Ge", "Ge", "Ge", "Ge", "Ge", "Ge", "Ge", "Ge", "Ge", "Ge", "Ge", "Ge", "Ge", "Ge", "Ge", "Ge", "Ge", "Ge", "Ge", "Ge", "Ge", "Ge", "Ge", "Ge", "Ge", "Ge", "Ge", "Ge", "Ge", "Ge", "Ge", "Ge", "Ge", "Ge", "Ge", "Ge", "Ge", "Ge", "Ge", "Ge", "Ge", "Ge", "Ge", "Ge", "Ge", "Ge", "Ge", "Ge", "Ge", "Ge", "Ge", "Ge", "Ge", "Ge", "Ge", "Ge", "Ge", "Ge", "Ge", "Ge", "Ge", "Ge", "Ge", "Ge", "Ge", "Ge", "Ge", "Ge", "Ge", "Ge", "Ge", "Ge", "Ge", "Ge", "Ge", "Ge", "Ge", "Hf", "Ir", "Ir", "Ir", "Ir", "Hf", "Hf", "Hf", "Ir", "Ir", "Ir", "Ir", "Ir", "Ir", "Ir", "Ir", "Ir", "Ir", "Ir", "Ir", "Ir", "Ir", "Ir", "Ir", "Ir", "Ir", "Ir", "Ir", "Hf", "Hf", "Hf", "Hf", "Ir", "Ir", "Ir", "Ir", "Hf", "Hf", "Hf", "Hf", "Ir", "Ir", "Ir", "Ir", "Ir", "Ir", "Ir", "Ir", "Ir", "Ir", "Ir", "Ir", "Hf", "Hf", "Hf", "Hf", "Ir", "Ir", "Ir", "Ir", "Ir", "Ir", "Ir", "Ir"], "cartesian_positions_angstrom": [[-2.232, 7.343, -16.614], [-1.704, 4.735, -16.581], [-2.709, -2.251, -16.551], [-4.682, -3.957, -16.558], [-3.692, 2.976, -16.407], [-8.256, 2.107, -16.413], [-6.21, 3.854, -16.449], [-5.219, -1.4, -16.469], [-7.767, -0.514, -16.448], [-3.206, 0.341, -16.379], [-5.722, 1.218, -16.42], [-1.208, 2.129, -16.376], [-0.712, -0.512, -16.342], [-7.22, -3.113, -16.273], [-6.709, -5.697, -16.301], [-4.182, 5.63, -16.131], [-1.511, 6.216, -14.422], [-4.115, -2.556, -14.336], [-4.786, 3.678, -14.266], [-6.777, 2.356, -14.197], [-6.355, -0.465, -14.158], [-7.04, 5.258, -14.177], [-1.655, 0.769, -14.11], [-3.33, 8.259, -14.14], [-2.029, 3.609, -14.122], [-9.235, 3.223, -13.982], [-7.627, -4.453, -13.889], [-4.257, 1.308, -13.985], [-4.338, 5.688, -12.952], [-5.848, -3.005, -12.671], [-8.01, -1.967, -12.506], [-8.351, 0.897, -12.508], [-3.085, -0.791, -12.333], [-2.868, 1.671, -12.002], [-7.701, 3.363, -12.0], [-0.707, -0.322, -11.938], [-5.803, 1.584, -11.945], [-2.171, 6.301, -11.916], [-8.436, -3.998, -11.306], [-4.982, 7.399, -11.221], [-6.845, 5.737, -11.167], [-2.623, 3.975, -11.19], [-5.067, 3.93, -10.943], [-7.234, -0.477, -10.743], [-4.729, -0.433, -10.625], [-7.275, -5.907, -10.642], [-5.851, -3.592, -8.988], [-4.041, 7.1, -8.798], [-2.071, 3.605, -8.773], [-5.933, 3.593, -8.553], [-0.012, 0.118, -8.57], [-7.975, -0.019, -8.468], [-4.029, 0.026, -8.37], [-7.932, -2.432, -7.893], [-7.976, 4.699, -7.788], [-2.02, 8.166, -7.866], [-2.018, 1.296, -7.8], [-4.017, -2.346, -7.764], [-3.96, 4.811, -7.778], [-6.009, 1.249, -7.735], [-8.027, -2.317, -5.325], [-2.007, 8.11, -5.325], [-6.02, 1.158, -5.325], [-8.027, 4.634, -5.325], [-2.007, 1.158, -5.325], [-4.013, 4.634, -5.325], [-4.013, -2.317, -5.325], [-6.02, -1.158, -4.506], [-8.027, 2.317, -4.506], [-4.013, 2.317, -4.506], [-6.02, 5.793, -4.506], [-8.027, -4.634, -4.506], [-2.007, 5.793, -4.506], [-2.007, -1.158, -4.506], [-6.02, -1.158, -2.048], [-8.027, 2.317, -2.048], [-4.013, 2.317, -2.048], [-6.02, 5.793, -2.048], [-8.027, -4.634, -2.048], [-2.007, 5.793, -2.048], [-2.007, -1.158, -2.048], [-4.013, 0.0, -1.229], [-6.02, 3.476, -1.229], [-2.007, 3.476, -1.229], [-4.013, 6.951, -1.229], [-6.02, -3.476, -1.229], [-8.027, 0.0, -1.229], [-2.007, 10.427, -1.229], [-4.013, 0.0, 1.229], [-6.02, 3.476, 1.229], [-2.007, 3.476, 1.229], [-4.013, 6.951, 1.229], [-6.02, -3.476, 1.229], [-8.027, 0.0, 1.229], [0.0, 0.0, 1.229], [-2.007, 1.158, 2.048], [-4.013, 4.634, 2.048], [-8.027, -2.317, 2.048], [-2.007, 8.11, 2.048], [-4.013, -2.317, 2.048], [-6.02, 1.158, 2.048], [-8.027, 4.634, 2.048], [-2.007, 1.158, 4.506], [-4.013, 4.634, 4.506], [-8.027, -2.317, 4.506], [-2.007, 8.11, 4.506], [-4.013, -2.317, 4.506], [-6.02, 1.158, 4.506], [-8.027, 4.634, 4.506], [-8.027, -4.634, 5.325], [-2.007, 5.793, 5.325], [-6.02, -1.158, 5.325], [-8.027, 2.317, 5.325], [-2.007, -1.158, 5.325], [-4.013, 2.317, 5.325], [-6.02, 5.793, 5.325], [-4.049, 2.139, 7.736], [-5.848, -1.096, 7.735], [-2.141, -1.032, 7.733], [-5.978, 5.756, 7.803], [-8.013, -4.584, 7.804], [-8.075, 2.3, 7.802], [-2.007, 5.79, 7.864], [-2.116, 3.402, 8.575], [-4.009, 7.089, 8.558], [-7.91, -0.07, 8.568], [-0.088, 0.046, 8.553], [-5.925, -3.417, 8.545], [-6.012, 3.365, 8.556], [-4.008, -0.001, 9.003], [-5.182, -3.134, 10.914], [-0.766, 0.545, 10.918], [-8.028, 4.628, 11.087], [-6.123, 2.503, 10.915], [-2.671, 2.906, 10.982], [-4.104, 7.793, 10.961], [-7.235, -0.318, 10.972], [-2.025, 5.742, 11.083], [-4.01, -0.028, 13.016], [-6.057, -1.728, 12.6], [-1.508, -0.927, 12.616], [-4.472, 2.595, 12.61], [-1.958, 1.686, 12.982], [-7.999, -3.468, 13.137], [-5.015, 5.157, 13.126], [-9.064, 1.738, 13.114], [-3.027, 6.912, 13.015], [-8.543, -0.866, 12.999], [-2.49, 4.314, 13.04], [-3.569, -2.662, 12.895], [-6.516, 0.904, 12.975], [-6.998, 3.446, 13.025], [-5.525, -4.33, 13.07], [-7.548, -6.107, 13.041], [-2.506, 0.26, 15.292], [-4.522, -1.484, 15.28], [-6.516, -3.204, 15.379], [-5.516, 3.727, 15.365], [-2.027, 9.824, 15.354], [-5.021, 1.134, 15.282], [-0.508, 1.999, 15.353], [-6.022, 6.351, 15.338], [-7.527, 1.994, 15.322], [-1.518, 7.218, 15.342], [-1.001, 4.612, 15.363], [-3.516, 5.47, 15.353], [-3.014, 2.857, 15.313], [-7.013, -0.607, 15.283], [-4.033, 8.089, 15.277], [-8.027, 4.607, 15.352], [-1.512, 3.161, 17.676], [-5.528, -0.32, 17.608], [-2.52, 8.365, 17.636], [-6.515, 4.904, 17.675], [-1.009, 0.551, 17.708], [-5.015, -2.921, 17.718], [-2.008, 5.765, 17.72], [-6.024, 2.286, 17.678], [-3.508, 1.431, 17.622], [-7.528, -2.05, 17.666], [-4.512, 6.64, 17.662], [-8.528, 3.163, 17.65], [-4.013, 4.035, 17.66], [-8.025, 0.538, 17.621], [-3.008, -1.195, 17.6], [-7.024, -4.661, 17.681], [-7.525, -6.116, 20.014], [-3.5, -2.646, 20.012], [-8.51, -0.907, 20.027], [-4.51, 2.583, 19.951], [-9.04, 1.707, 19.883], [-5.01, 5.18, 20.028], [-8.03, -3.516, 19.986], [-4.012, -0.038, 19.862], [-1.518, -0.914, 19.986], [-5.512, -4.388, 20.04], [-2.516, 4.309, 20.039], [-6.533, 0.816, 19.948], [-2.012, 1.705, 20.012], [-6.041, -1.765, 20.021], [-3.025, 6.918, 20.032], [-7.024, 3.454, 19.988]]}}, {"contact_face": "(111)", "contact_strains_percent": [-4.8, -4.8], "area_angstrom2": 97.6, "formula": "Ge100Hf23Ir70", "electron_barrier_eV": 0.69, "hole_barrier_eV": -0.04, "interface_energy_J_per_m2": 1.01, "k_mesh": [4, 4, 1], "largest_force_eV_per_angstrom": 0.098, "relaxation_settled": true, "thickest_mixed_layer_angstrom": 0.3, "contact_atoms": 93, "contact_atoms_over_3.6_angstrom_from_the_semiconductors": 63, "structure_from_the_learned_potential": {"lattice_angstrom": [[-2.007, 10.427, 0.0], [-8.027, -6.951, 0.0], [-2.014, -2.338, 37.243]], "species": ["Hf", "Hf", "Hf", "Hf", "Ir", "Ir", "Ir", "Ir", "Ir", "Ir", "Ir", "Ir", "Ir", "Ir", "Ir", "Ir", "Ge", "Ir", "Ir", "Ir", "Ir", "Hf", "Hf", "Hf", "Ir", "Ir", "Ir", "Ir", "Ir", "Ir", "Ge", "Ge", "Ge", "Ge", "Ge", "Ge", "Ge", "Ge", "Ge", "Ge", "Ge", "Ge", "Ge", "Ge", "Ge", "Ge", "Ge", "Ge", "Ge", "Ge", "Ge", "Ge", "Ge", "Ge", "Ge", "Ge", "Ge", "Ge", "Ge", "Ge", "Ge", "Ge", "Ge", "Ge", "Ge", "Ge", "Ge", "Ge", "Ge", "Ge", "Ge", "Ge", "Ge", "Ge", "Ge", "Ge", "Ge", "Ge", "Ge", "Ge", "Ge", "Ge", "Ge", "Ge", "Ge", "Ge", "Ge", "Ge", "Ge", "Ge", "Ge", "Ge", "Ge", "Ge", "Ge", "Ge", "Ge", "Ge", "Ge", "Ge", "Ge", "Ge", "Ge", "Ge", "Ge", "Ge", "Ge", "Ge", "Ge", "Ge", "Ge", "Ge", "Ge", "Ge", "Ge", "Ge", "Ge", "Ge", "Ge", "Ge", "Ge", "Ge", "Ge", "Ge", "Ge", "Ge", "Ge", "Ge", "Ge", "Hf", "Ir", "Ir", "Ir", "Ir", "Ir", "Hf", "Hf", "Hf", "Ir", "Ir", "Ir", "Ir", "Ir", "Ir", "Ir", "Ir", "Ir", "Ir", "Ir", "Ir", "Ir", "Ir", "Ir", "Ir", "Ir", "Ir", "Ir", "Hf", "Hf", "Hf", "Hf", "Hf", "Hf", "Hf", "Hf", "Ir", "Ir", "Ir", "Ir", "Ir", "Ir", "Ir", "Ir", "Ir", "Ir", "Ir", "Ir", "Hf", "Hf", "Hf", "Hf", "Ir", "Ir", "Ir", "Ir", "Ir", "Ir", "Ir", "Ir", "Ir", "Ir", "Ir", "Ir"], "cartesian_positions_angstrom": [[-1.999, 8.112, -15.103], [-4.994, -0.566, -15.011], [-6.013, 4.617, -15.022], [-1.014, 2.913, -15.011], [-3.512, 3.747, -15.069], [-5.488, 2.033, -15.067], [-3.018, 1.178, -15.058], [-7.006, -2.312, -14.967], [-4.51, -3.192, -14.967], [-6.522, -4.913, -14.969], [-0.51, 0.306, -14.978], [-4.009, 6.354, -14.982], [-7.499, 0.299, -14.978], [-8.012, 2.901, -14.975], [-1.498, 5.499, -14.974], [-2.507, -1.44, -14.968], [-6.015, -3.473, -12.836], [-9.541, 2.621, -12.767], [-3.504, 7.799, -12.764], [-4.006, 2.319, -12.738], [-9.004, 0.014, -12.765], [-3.068, 5.02, -12.769], [-2.137, 0.156, -12.76], [-6.815, 1.783, -12.766], [-6.442, -0.865, -12.622], [-5.544, 6.024, -12.628], [-8.056, -5.153, -12.627], [-8.466, -2.575, -12.577], [-7.566, 4.379, -12.585], [-4.008, -1.798, -12.578], [-1.89, 2.827, -11.317], [-5.5, 3.897, -11.316], [-4.624, 0.235, -11.314], [-2.003, 8.122, -10.823], [-7.998, -0.936, -10.782], [-9.219, 3.972, -10.784], [-4.836, 7.396, -10.782], [-6.015, -3.474, -8.982], [-1.974, 3.413, -8.785], [-5.972, 3.536, -8.786], [-4.08, 0.012, -8.783], [-7.906, -6.857, -8.452], [-4.148, 7.006, -8.446], [-8.001, -0.145, -8.448], [-2.003, 8.112, -7.85], [-2.053, 1.153, -7.833], [-5.998, 1.21, -7.832], [-3.978, 4.595, -7.831], [-7.891, 4.785, -7.761], [-4.206, -2.274, -7.762], [-7.959, -2.504, -7.761], [-8.027, -2.317, -5.325], [-2.007, 8.11, -5.325], [-6.02, 1.158, -5.325], [-8.027, 4.634, -5.325], [-2.007, 1.158, -5.325], [-4.013, 4.634, -5.325], [-4.013, -2.317, -5.325], [-6.02, -1.158, -4.506], [-8.027, 2.317, -4.506], [-4.013, 2.317, -4.506], [-6.02, 5.793, -4.506], [-8.027, -4.634, -4.506], [-2.007, 5.793, -4.506], [-2.007, -1.158, -4.506], [-6.02, -1.158, -2.048], [-8.027, 2.317, -2.048], [-4.013, 2.317, -2.048], [-6.02, 5.793, -2.048], [-8.027, -4.634, -2.048], [-2.007, 5.793, -2.048], [-2.007, -1.158, -2.048], [-4.013, 0.0, -1.229], [-6.02, 3.476, -1.229], [-2.007, 3.476, -1.229], [-4.013, 6.951, -1.229], [-6.02, -3.476, -1.229], [-8.027, 0.0, -1.229], [-2.007, 10.427, -1.229], [-4.013, 0.0, 1.229], [-6.02, 3.476, 1.229], [-2.007, 3.476, 1.229], [-4.013, 6.951, 1.229], [-6.02, -3.476, 1.229], [-8.027, 0.0, 1.229], [0.0, 0.0, 1.229], [-2.007, 1.158, 2.048], [-4.013, 4.634, 2.048], [-8.027, -2.317, 2.048], [-2.007, 8.11, 2.048], [-4.013, -2.317, 2.048], [-6.02, 1.158, 2.048], [-8.027, 4.634, 2.048], [-2.007, 1.158, 4.506], [-4.013, 4.634, 4.506], [-8.027, -2.317, 4.506], [-2.007, 8.11, 4.506], [-4.013, -2.317, 4.506], [-6.02, 1.158, 4.506], [-8.027, 4.634, 4.506], [-8.027, -4.634, 5.325], [-2.007, 5.793, 5.325], [-6.02, -1.158, 5.325], [-8.027, 2.317, 5.325], [-2.007, -1.158, 5.325], [-4.013, 2.317, 5.325], [-6.02, 5.793, 5.325], [-2.059, 5.654, 7.745], [-8.129, -4.522, 7.746], [-3.871, 2.352, 7.746], [-1.958, -1.197, 7.829], [-6.015, -1.093, 7.831], [-6.081, 5.769, 7.833], [-8.03, 2.313, 7.871], [-8.154, -0.061, 8.613], [0.008, 0.136, 8.602], [-5.913, 3.398, 8.609], [-6.128, -3.41, 8.64], [-3.908, 0.062, 8.639], [-4.02, 6.833, 8.654], [-2.011, 3.477, 8.94], [-8.84, -0.47, 11.0], [-5.246, 3.002, 10.997], [-8.037, -6.068, 10.995], [-4.012, -2.346, 10.996], [-6.889, -2.968, 10.987], [-3.147, 0.484, 10.989], [-4.011, 5.936, 11.0], [-8.035, 2.3, 11.048], [-2.015, 3.46, 11.953], [-7.577, -4.4, 12.801], [-2.459, 6.037, 12.854], [-4.028, 1.781, 12.823], [-4.476, 4.332, 12.893], [-8.052, -1.797, 12.895], [-7.03, 5.203, 13.031], [-6.018, -0.023, 13.013], [-3.022, 8.667, 13.029], [-1.538, 0.891, 12.9], [-9.054, 3.457, 13.023], [-8.525, 0.839, 13.018], [-6.521, 2.604, 13.023], [-3.526, -0.897, 12.959], [-5.023, 6.944, 12.98], [-5.51, -2.634, 12.971], [-3.488, 3.178, 15.182], [-1.51, 4.876, 15.195], [-6.524, -5.521, 15.276], [-1.026, 2.312, 15.185], [-2.012, 7.512, 15.275], [-5.522, 1.426, 15.262], [-7.521, -0.319, 15.269], [-6.02, 4.044, 15.283], [-0.516, -0.309, 15.289], [-5.023, -1.179, 15.282], [-2.509, -2.042, 15.297], [-4.517, -3.789, 15.301], [-7.039, -2.936, 15.296], [-4.0, 5.773, 15.318], [-3.02, 0.577, 15.295], [-8.035, 2.301, 15.372], [-4.016, -2.334, 17.621], [-8.04, -5.799, 17.587], [-5.003, 2.882, 17.562], [-9.038, -0.612, 17.565], [-2.506, 2.015, 17.591], [-6.523, -1.474, 17.575], [-3.514, 7.225, 17.621], [-7.524, 3.756, 17.62], [-2.009, -0.597, 17.611], [-6.021, -4.077, 17.616], [-3.007, 4.612, 17.605], [-7.024, 1.136, 17.588], [-4.51, 0.272, 17.58], [-8.533, -3.208, 17.597], [-5.519, 5.487, 17.62], [-9.542, 2.011, 17.623], [-7.031, 5.195, 19.941], [-3.012, 8.677, 19.94], [-6.021, -0.02, 19.823], [-2.005, 3.454, 19.931], [-3.51, -0.883, 19.915], [-7.527, -4.363, 19.939], [-4.52, 4.314, 19.914], [-8.53, 0.85, 19.894], [-5.026, 6.94, 19.929], [-9.033, 3.457, 19.938], [-4.012, 1.72, 19.892], [-8.028, -1.76, 19.899], [-5.521, -2.626, 19.912], [-1.506, 0.853, 19.941], [-6.522, 2.59, 19.895], [-2.496, 6.066, 19.913]]}, "structure_relaxed_in_r2scan": {"lattice_angstrom": [[-2.007, 10.427, 0.0], [-8.027, -6.951, 0.0], [-1.99, -2.328, 37.323]], "species": ["Hf", "Hf", "Hf", "Hf", "Ir", "Ir", "Ir", "Ir", "Ir", "Ir", "Ir", "Ir", "Ir", "Ir", "Ir", "Ir", "Ge", "Ir", "Ir", "Ir", "Ir", "Hf", "Hf", "Hf", "Ir", "Ir", "Ir", "Ir", "Ir", "Ir", "Ge", "Ge", "Ge", "Ge", "Ge", "Ge", "Ge", "Ge", "Ge", "Ge", "Ge", "Ge", "Ge", "Ge", "Ge", "Ge", "Ge", "Ge", "Ge", "Ge", "Ge", "Ge", "Ge", "Ge", "Ge", "Ge", "Ge", "Ge", "Ge", "Ge", "Ge", "Ge", "Ge", "Ge", "Ge", "Ge", "Ge", "Ge", "Ge", "Ge", "Ge", "Ge", "Ge", "Ge", "Ge", "Ge", "Ge", "Ge", "Ge", "Ge", "Ge", "Ge", "Ge", "Ge", "Ge", "Ge", "Ge", "Ge", "Ge", "Ge", "Ge", "Ge", "Ge", "Ge", "Ge", "Ge", "Ge", "Ge", "Ge", "Ge", "Ge", "Ge", "Ge", "Ge", "Ge", "Ge", "Ge", "Ge", "Ge", "Ge", "Ge", "Ge", "Ge", "Ge", "Ge", "Ge", "Ge", "Ge", "Ge", "Ge", "Ge", "Ge", "Ge", "Ge", "Ge", "Ge", "Ge", "Ge", "Ge", "Hf", "Ir", "Ir", "Ir", "Ir", "Ir", "Hf", "Hf", "Hf", "Ir", "Ir", "Ir", "Ir", "Ir", "Ir", "Ir", "Ir", "Ir", "Ir", "Ir", "Ir", "Ir", "Ir", "Ir", "Ir", "Ir", "Ir", "Ir", "Hf", "Hf", "Hf", "Hf", "Hf", "Hf", "Hf", "Hf", "Ir", "Ir", "Ir", "Ir", "Ir", "Ir", "Ir", "Ir", "Ir", "Ir", "Ir", "Ir", "Hf", "Hf", "Hf", "Hf", "Ir", "Ir", "Ir", "Ir", "Ir", "Ir", "Ir", "Ir", "Ir", "Ir", "Ir", "Ir"], "cartesian_positions_angstrom": [[-2.01, 8.117, -15.054], [-5.007, -0.56, -15.011], [-6.015, 4.62, -15.016], [-1.022, 2.912, -15.015], [-3.518, 3.744, -15.048], [-5.49, 2.036, -15.052], [-3.033, 1.188, -15.046], [-7.019, -2.308, -14.975], [-4.516, -3.186, -14.987], [-6.528, -4.913, -14.975], [-0.521, 0.315, -14.932], [-4.019, 6.356, -14.945], [-7.505, 0.301, -14.951], [-8.015, 2.91, -14.937], [-1.504, 5.496, -14.941], [-2.525, -1.434, -14.939], [-6.02, -3.464, -12.869], [-9.546, 2.636, -12.722], [-3.523, 7.803, -12.713], [-4.018, 2.336, -12.731], [-9.005, 0.011, -12.72], [-3.09, 4.99, -12.744], [-2.179, 0.194, -12.744], [-6.778, 1.789, -12.751], [-6.428, -0.857, -12.602], [-5.564, 5.994, -12.616], [-8.085, -5.125, -12.6], [-8.483, -2.576, -12.544], [-7.579, 4.385, -12.533], [-4.019, -1.797, -12.544], [-1.922, 2.834, -11.261], [-5.509, 3.887, -11.258], [-4.625, 0.251, -11.27], [-2.003, 8.124, -10.828], [-7.966, -0.951, -10.742], [-9.249, 4.016, -10.736], [-4.881, 7.369, -10.744], [-6.03, -3.469, -9.002], [-1.979, 3.417, -8.766], [-5.988, 3.54, -8.764], [-4.089, 0.004, -8.774], [-7.928, -6.84, -8.397], [-4.162, 6.992, -8.406], [-7.994, -0.141, -8.401], [-2.009, 8.112, -7.864], [-2.076, 1.154, -7.826], [-5.992, 1.217, -7.825], [-3.979, 4.582, -7.824], [-7.9, 4.802, -7.76], [-4.222, -2.285, -7.759], [-7.956, -2.514, -7.759], [-8.027, -2.317, -5.325], [-2.007, 8.11, -5.325], [-6.02, 1.158, -5.325], [-8.027, 4.634, -5.325], [-2.007, 1.158, -5.325], [-4.013, 4.634, -5.325], [-4.013, -2.317, -5.325], [-6.02, -1.158, -4.506], [-8.027, 2.317, -4.506], [-4.013, 2.317, -4.506], [-6.02, 5.793, -4.506], [-8.027, -4.634, -4.506], [-2.007, 5.793, -4.506], [-2.007, -1.158, -4.506], [-6.02, -1.158, -2.048], [-8.027, 2.317, -2.048], [-4.013, 2.317, -2.048], [-6.02, 5.793, -2.048], [-8.027, -4.634, -2.048], [-2.007, 5.793, -2.048], [-2.007, -1.158, -2.048], [-4.013, 0.0, -1.229], [-6.02, 3.476, -1.229], [-2.007, 3.476, -1.229], [-4.013, 6.951, -1.229], [-6.02, -3.476, -1.229], [-8.027, 0.0, -1.229], [-2.007, 10.427, -1.229], [-4.013, 0.0, 1.229], [-6.02, 3.476, 1.229], [-2.007, 3.476, 1.229], [-4.013, 6.951, 1.229], [-6.02, -3.476, 1.229], [-8.027, 0.0, 1.229], [0.0, 0.0, 1.229], [-2.007, 1.158, 2.048], [-4.013, 4.634, 2.048], [-8.027, -2.317, 2.048], [-2.007, 8.11, 2.048], [-4.013, -2.317, 2.048], [-6.02, 1.158, 2.048], [-8.027, 4.634, 2.048], [-2.007, 1.158, 4.506], [-4.013, 4.634, 4.506], [-8.027, -2.317, 4.506], [-2.007, 8.11, 4.506], [-4.013, -2.317, 4.506], [-6.02, 1.158, 4.506], [-8.027, 4.634, 4.506], [-8.027, -4.634, 5.325], [-2.007, 5.793, 5.325], [-6.02, -1.158, 5.325], [-8.027, 2.317, 5.325], [-2.007, -1.158, 5.325], [-4.013, 2.317, 5.325], [-6.02, 5.793, 5.325], [-2.051, 5.6, 7.729], [-8.179, -4.526, 7.722], [-3.856, 2.381, 7.729], [-1.964, -1.197, 7.85], [-6.034, -1.119, 7.842], [-6.077, 5.752, 7.838], [-8.024, 2.31, 7.812], [-8.173, -0.046, 8.539], [0.046, 0.128, 8.535], [-5.923, 3.37, 8.58], [-6.141, -3.461, 8.589], [-3.944, 0.07, 8.57], [-4.003, 6.814, 8.608], [-2.014, 3.462, 8.998], [-8.815, -0.341, 10.936], [-5.238, 3.008, 10.987], [-7.86, -6.066, 10.918], [-3.981, -2.34, 11.08], [-6.824, -3.15, 10.984], [-3.322, 0.461, 10.948], [-4.008, 5.97, 10.991], [-8.027, 2.287, 11.157], [-1.992, 3.46, 13.017], [-7.526, -4.429, 12.943], [-2.439, 6.111, 12.778], [-4.059, 1.747, 12.854], [-4.512, 4.364, 12.844], [-7.974, -1.769, 12.647], [-7.004, 5.196, 13.129], [-6.02, -0.035, 13.122], [-3.006, 8.698, 13.151], [-1.532, 0.827, 12.558], [-9.06, 3.469, 13.094], [-8.515, 0.815, 13.127], [-6.505, 2.604, 13.06], [-3.51, -0.879, 13.048], [-4.991, 6.956, 13.058], [-5.492, -2.642, 13.013], [-3.494, 3.181, 15.276], [-1.481, 4.927, 15.282], [-6.511, -5.505, 15.352], [-0.987, 2.302, 15.298], [-1.989, 7.515, 15.364], [-5.492, 1.441, 15.344], [-7.511, -0.31, 15.365], [-5.992, 4.053, 15.356], [-0.492, -0.289, 15.403], [-5.002, -1.166, 15.355], [-2.49, -2.026, 15.371], [-4.497, -3.778, 15.367], [-7.023, -2.913, 15.304], [-3.979, 5.782, 15.339], [-2.987, 0.592, 15.308], [-8.01, 2.314, 15.383], [-3.997, -2.326, 17.707], [-8.014, -5.796, 17.706], [-4.995, 2.892, 17.681], [-9.021, -0.597, 17.694], [-2.496, 2.016, 17.654], [-6.51, -1.471, 17.643], [-3.503, 7.227, 17.7], [-7.508, 3.76, 17.683], [-1.995, -0.582, 17.682], [-6.008, -4.058, 17.677], [-2.994, 4.626, 17.65], [-7.007, 1.149, 17.657], [-4.489, 0.28, 17.641], [-8.515, -3.201, 17.636], [-5.5, 5.5, 17.677], [-9.522, 2.019, 17.69], [-7.009, 5.206, 20.008], [-2.997, 8.684, 20.019], [-6.001, -0.012, 19.898], [-1.99, 3.469, 19.99], [-3.492, -0.872, 20.009], [-7.51, -4.347, 20.024], [-4.498, 4.336, 20.02], [-8.513, 0.862, 19.984], [-5.003, 6.945, 20.035], [-9.014, 3.466, 20.032], [-3.997, 1.735, 19.988], [-8.013, -1.751, 19.993], [-5.503, -2.616, 20.006], [-1.492, 0.866, 20.032], [-6.508, 2.597, 19.991], [-2.49, 6.076, 20.03]]}}], "notes_on_the_results": {"notes": ["at hole barriers under 0.02 eV the Fermi level is inside r²SCAN's own valence band, whose holes may hold the barrier up", "in 1 of its 2 cells the two crystals have mixed, so the interface isn't abrupt: the barrier there is that of the mixed layer found, and not of the contact's own crystal and face, and the interface energy includes the heat of that reaction, as far as this thin cell and short search let it go", "the search could add or remove atoms at the chemical potentials given, as if from a reservoir, and the interface energy includes what that gained; had the two crystals been their only source, with pure elements left over, the same cells would give 1.08 J/m², or less if those elements reacted in turn"]}, "run_times": ["structure search with the learned potential PET-MAD, 2 runs (193 to 202 atoms): 1,121 to 1,291 s each on 16 vCPUs (AMD EPYC).", "r²SCAN relaxation in our DFT code, 2 runs (193 to 202 atoms): 488 to 897 s each on 60 vCPUs (AMD EPYC, Intel Xeon).", "r²SCAN single point in our DFT code (202 atoms): 3,080 s on 60 vCPUs (Intel Xeon).", "r²SCAN single point in our DFT code (193 atoms): 323 s on 60 vCPUs (AMD EPYC)."]}